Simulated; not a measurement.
{"formula": "Fe2BeSi", "space_group": "I4/mmm", "property": "pair of antisites", "of": {"defect": "two of Be, Fe and Si on each other's sites", "charge": 0}, "method": {"name": "r²SCAN supercell, relaxed in a fixed cell", "program": "dft", "known_error": "It wasn't checked against measurement; in our tests larger cells changed it by up to 0.52 eV, and may change it by more where the two atoms aren't neighbours or leave their sites."}, "notes": ["The remaining notes are on the crystal's structure and ground state.", "r²SCAN puts the magnetic metals Cr, Fe and Co too low in energy beside many of their compounds, so one that has been made can seem unstable, most of all where that element is among its competing phases.", "r²SCAN can give a metal moments that are too large, or that the real one lacks, and can choose the wrong order."], "caution": "Some of these results are doubtful; see the notes after them.", "structure": {"cell": {"a": 3.932, "c": 5.12}, "sites": [["Fe", "4d", 0, 0.5, 0.25], ["Be", "2a", 0, 0, 0], ["Si", "2b", 0, 0, 0.5]], "relaxed_in": "r²SCAN", "starting_structure": "a calculated one from the Materials Project"}, "values": {"energy_to_exchange_two_nearby_atoms_eV": null}, "ground_state": {"method": "r²SCAN", "program": "dft", "energy_above_hull_meV_per_atom": 72, "magnetic_order": "antiferromagnetic"}, "notes_on_the_results": {"notes": ["Those differ slightly, which adds to the error of any difference between the runs, and can by itself fail a check.", "Its energy isn't settled. It changes the moments of atoms over 4.6 Å away by up to 0.6 μB, so the supercell has left the crystal's magnetic state. In a supercell of 64 atoms that repeats every 9.4 Å, the calculation gave 0.37 eV for the exchange of Be–Si (2.78 Å). The swap is set against the supercell relaxed without it, which lies 0.15 eV under the undistorted crystal. A lone swap's energy in this crystal may be very different, so nothing here counts as a value. A learned potential (PET-OMat) gave DFT its first guess.", "The remaining notes are on the crystal's structure and ground state.", "The crystal's relaxation began in space group Fm-3m with 4 atoms in the primitive cell, and didn't keep that symmetry.", "Against the structure on which the magnetic orders were first compared, the lowest one's relaxation strains the crystal by up to 4.4%."]}, "run_times": {"this_property": ["The learned potential PET-OMat, relaxations of a supercell with an antisite pair (64 atoms, 4 defect positions): 28 s on 16 vCPUs (AMD EPYC).", "r²SCAN relaxation in a fixed cell, 3 runs (64 atoms, 3×3×3 k-mesh, spin-polarised): from 2.4 min (6 steps) to 6.2 min (11 steps) on 16 vCPUs, summing to 11 min.", "r²SCAN relaxation in a fixed cell (64 atoms, 3×3×3 k-mesh, spin-polarised, 15 steps): 2.4 h on 16 vCPUs (Intel Xeon).", "r²SCAN single point, 5 runs (spin-polarised): from 4 s (8 atoms, 1,728 k-points) to 14 min (64 atoms, 6×6×6 k-mesh) on 16 vCPUs, summing to 37 min.", "r²SCAN single point (8 atoms, 216 k-points, spin-polarised): 9 s on 4 vCPUs (Intel Xeon).", "Together these used 51 vCPU-hours.", "Its runs, timed or not, include those on the perfect crystal."]}}